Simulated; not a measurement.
{"formula": "AgMg2InSe4", "space_group": "I-42m", "property": "piezoelectric response", "method": {"name": "r²SCAN+rVV10, from the Berry phases and stresses of strained cells, the Born charges and the vibrations at Γ, at 0 K, with the response to a field in r²SCAN", "program": "dft", "known_error": "In our tests of r²SCAN on three crystals like wurtzite, d₃₃ was 2 to 20% from the measured one, and a soft crystal's coefficients, or those whose electrons' and atoms' parts largely cancel, can be much further off."}, "notes": ["The coefficients are the independent ones of one domain, in Voigt's notation, with x along a and y in the plane of a and b. e is for a held strain, and d for a free crystal.", "The remaining notes are on the crystal's structure and ground state.", "r²SCAN+rVV10 puts Cu's and Ag's filled d levels too high, so such a compound's gap is typically 0.6 to 1.1 eV too narrow, and can close."], "structure": {"cell": {"a": 6.045, "c": 11.727}, "sites": [["Ag", "2a", 0, 0, 0], ["Mg", "4d", 0, 0.5, 0.25], ["In", "2b", 0, 0, 0.5], ["Se", "8i", 0.2457, 0.2457, 0.3709]], "relaxed_in": "r²SCAN+rVV10", "starting_structure": "a calculated one from the Alexandria database"}, "values": {"largest_longitudinal_e_C_per_m2": 0.25, "largest_longitudinal_d_pC_per_N": 6.0, "largest_shear_d_pC_per_N": 10.5, "size_of_hydrostatic_d_pC_per_N": 0.0, "largest_longitudinal_g_mV_m_per_N": 80.7, "largest_thickness_coupling_k2_percent": 1.1, "largest_shear_thickness_coupling_k2_percent": 3.1, "largest_clamped_film_e31f_C_per_m2": 0.25, "largest_harvesting_figure_GPa": 0.9, "e_C_per_m2": {"e14": -0.22, "e36": -0.23}, "d_pC_per_N": {"d14": -10.2, "d36": -10.5}, "elastic_constants_GPa": {"C11": 64.4, "C12": 47.5, "C13": 46.4, "C33": 60.4, "C44": 21.1, "C66": 21.9}}, "ground_state": {"method": "r²SCAN+rVV10", "program": "dft", "energy_above_hull_meV_per_atom": 17, "magnetic_order": "none"}, "notes_on_the_results": {"notes": ["The longitudinal e is largest in size along (x, y, z) = (0.58, 0.58, 0.58), at −0.25 C/m². Of that, +0.58 comes from the electrons with the atoms held, and −0.83 from the atoms' shifts.", "A plate's most nearly longitudinal thickness vibration has a coupling k² of up to 1.1%, with the plate's normal along (x, y, z) = (0.57, 0.57, 0.58). Along it, the static permittivity with the cell held is 8.1, and the stiffness against stretching is 81 GPa. A shear thickness vibration's k² is up to 3.1%, with the normal along (x, y, z) = (0.71, 0.00, 0.71).", "In a film that its substrate holds in the plane, the transverse coefficient e₃₁,f, which is the charge on its faces for a stretch in the plane, is up to 0.25 C/m² in size, with the film's normal along (x, y, z) = (0.58, 0.58, 0.58). The harvesting figure e₃₁,f²/ε is up to 0.9 GPa, with the normal along (x, y, z) = (0.58, 0.58, 0.58), where the film's relative permittivity is 8.2.", "In size, the largest longitudinal d is 6.0 pC/N, along (x, y, z) = (0.58, 0.58, 0.58). The largest voltage coefficient g of a plate with electrodes on its faces, which is d over the free crystal's permittivity, both along its normal, is 80.7 mV m/N, along (x, y, z) = (0.58, 0.58, 0.57). The largest shear coefficient of any cut is 10.5 pC/N in size, with the field along c, and the shear in the plane normal to the field. The crystal isn't polar, so an equal pressure on all sides gives no polarisation."]}, "run_times": {"this_property": ["r²SCAN+rVV10 finite-difference Γ-point phonons with their ground state (8 atoms, 75 k-points): 2.7 min on 16 vCPUs (Intel Xeon).", "r²SCAN DFPT permittivity and Born charges with their ground state (8 atoms, 75 k-points, 192-point k-mesh for the field's response in a reduced basis): 6.2 min on 4 vCPUs (AMD EPYC).", "r²SCAN+rVV10 single point with Berry-phase polarisation, 5 runs (8 atoms, 6×6×6 k-mesh): 48 to 84 s each on 4 vCPUs (AMD EPYC), summing to 5.3 min.", "Together these used 89 vCPU-minutes."]}}